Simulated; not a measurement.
{"formula": "InP3O9", "space_group": "Cc", "property": "refractive index and optical absorption", "method": {"name": "r²SCAN by independent particles, moved to HSE06's gap, without excitons, local fields, phonons or spin–orbit coupling", "program": "dft", "known_error": "In our tests on 54 crystals with direct gaps over 1.2 eV, it missed the refractive index measured below the gap by 3% on average, while Abbe numbers were about a quarter too high, and absorption near the edge was often only half the measured."}, "notes": ["The onsets share the error of HSE06's gap. In our tests on 19 crystals other than halides to which it gave over 6 eV, HSE06 missed the measured gap, mostly an edge of absorption, by 0.65 eV on average, and was usually too narrow.", "The remaining notes are on the crystal's structure and ground state.", "The gap in r²SCAN is typically 20 to 30% too narrow, by our tests."], "structure": {"cell": {"a": 13.593, "b": 19.693, "c": 9.702, "beta": 127.11}, "sites": [["In", "4a", 0, 0.0778, 0], ["In", "4a", 0.0021, 0.4098, 0.0008], ["In", "4a", 0.4817, 0.257, 0.9643], ["P", "4a", 0.1365, 0.1942, 0.3074], ["P", "4a", 0.1373, 0.1367, 0.8175], ["P", "4a", 0.1469, 0.4724, 0.8344], ["P", "4a", 0.2246, 0.3595, 0.7051], ["P", "4a", 0.2523, 0.3091, 0.2565], ["P", "4a", 0.2648, 0.0254, 0.7778], ["P", "4a", 0.3433, 0.1378, 0.6526], ["P", "4a", 0.3475, 0.1992, 0.1485], ["P", "4a", 0.3547, 0.4695, 0.6695], ["O", "4a", 0.0282, 0.2155, 0.2989], ["O", "4a", 0.0413, 0.107, 0.8282], ["O", "4a", 0.0508, 0.4641, 0.8615], ["O", "4a", 0.0944, 0.167, 0.6495], ["O", "4a", 0.1088, 0.1622, 0.1481], ["O", "4a", 0.1313, 0.471, 0.2215], ["O", "4a", 0.132, 0.329, 0.0912], ["O", "4a", 0.1328, 0.3116, 0.5696], ["O", "4a", 0.147, 0.0044, 0.1285], ["O", "4a", 0.1567, 0.4023, 0.7638], ["O", "4a", 0.2159, 0.1919, 0.9655], ["O", "4a", 0.217, 0.143, 0.4634], ["O", "4a", 0.2303, 0.2555, 0.36], ["O", "4a", 0.2409, 0.0817, 0.8727], ["O", "4a", 0.2528, 0.4122, 0.6074], ["O", "4a", 0.2797, 0.4766, 0.0174], ["O", "4a", 0.3281, 0.065, 0.7071], ["O", "4a", 0.3307, 0.2695, 0.2106], ["O", "4a", 0.3344, 0.3625, 0.3815], ["O", "4a", 0.3417, 0.3329, 0.8631], ["O", "4a", 0.3471, 0.1905, 0.7659], ["O", "4a", 0.3599, 0.0193, 0.4206], ["O", "4a", 0.367, 0.1439, 0.2671], ["O", "4a", 0.3852, 0.4991, 0.8325], ["O", "4a", 0.4458, 0.2096, 0.1265], ["O", "4a", 0.4491, 0.1362, 0.6447], ["O", "4a", 0.4613, 0.4444, 0.6776]], "relaxed_in": "r²SCAN", "starting_structure": "a calculated one from the Materials Project"}, "values": {"refractive_index_at_long_wavelengths": 1.58, "electronic_permittivity": 2.5, "refractive_index_at_589_nm": 1.59, "refractive_index_at_589_nm_by_polarisation": {"along b": 1.59, "at 53° from c": 1.59, "at 16° from a": 1.6}, "birefringence_at_long_wavelengths": 0.012, "birefringence_at_589_nm": 0.013, "abbe_number": 78, "onset_of_direct_absorption_at_1_per_μm_eV": 7.12, "onset_above_band_gap_eV": 0.47, "onset_of_direct_absorption_at_10_per_μm_eV": 7.97, "direct_absorption_at_589_nm_per_μm": 0, "efficiency_of_an_ideal_solar_cell_0.5_μm_thick_by_direct_absorption_percent": 0.0}, "ground_state": {"method": "r²SCAN", "program": "dft", "energy_above_hull_meV_per_atom": 0, "magnetic_order": "none"}, "notes_on_the_results": {"notes": ["Every transition is moved up by 1.21 eV, which makes the least direct gap 6.65 eV, as in HSE06. That is also its band gap.", "The transition across r²SCAN's least direct gap, at Γ, is forbidden or nearly so: its Kane energy 2|p|²/m is under 0.01 eV. The first transition at that point whose mean Kane energy is 1 eV or more lies 1.57 eV higher.", "Direct absorption that is under 1 per μm, but can still matter in a thick piece, begins at the least direct gap of 6.65 eV.", "Some polarisation reaches 1 per μm at 6.83 eV, and at 7.45 eV all of them do, a spread of 0.62 eV. The first polarisation lies at 9° from a and the last along b, 90° apart.", "Up to 14 eV, the mean ε₂, smoothed by 0.1 eV, has peaks of 0.96 at 8.5 eV and 3.7 at 11.4 eV."]}, "run_times": {"this_property": ["HSE06 single point with band energies (78 atoms, 6 k-points, bands at 4 k-points): 78 s on 32 vCPUs (AMD EPYC).", "r²SCAN single point with independent-particle optics (78 atoms, 16 k-points, 470 bands, k·p interpolation between the k-points): 2.1 min on 16 vCPUs (AMD EPYC).", "r²SCAN single point with independent-particle optics (78 atoms, 16 k-points, 1 k-point for the optics, 142 empty bands): 77 s on 16 vCPUs (AMD EPYC).", "Together these used 95 vCPU-minutes."]}}